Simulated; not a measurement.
{"material": "amorphous SiO₂/largely crystalline HfO₂ with an oxide layer of 75% Mo and 25% Tc", "family": "dipole layers between amorphous silica and largely crystalline hafnia", "design": {"dopant": "Tc", "codopant": "Mo", "share": 75}, "added_cations_1e14_per_cm2": {"Mo": 5.44, "Tc": 1.81}, "method": "Learned potentials made this structure. NEP89 quenched the two films, and PET-MAD relaxed them, and then, with every mass set to 25 u, melted the middle of the stack at 5000 K, held it at 3200 K for 4.5 ps, cooled it to 1400 K in 9 ps and then to 100 K, and relaxed it. r²SCAN at 500 eV (PAW, Γ point, dipole correction) then relaxed it for up to 12 steps, towards 0.12 eV/Å. Atoms tagged 0 stayed where the potentials put them, and those tagged 2 moved as one body. The undoped stacks' and crystalline oxides' values were calculated beforehand in the DFT code, with the same PAW files. A threshold shift is the vacuum step of a blank, which is the same stack with a layer of HfO₂, less this stack's. In trials with Tc alone, no chain of bonds joined the silica to the hafnia in 8 of 11 cells. The shift of such a cell is that of two separate faces with the oxide between them, and not of a bonded gate stack.", "check_against_measurements": "This method missed its check: for six elements, differences between mean shifts were 0.32 V off, where 0.25 was allowed and predicting no change gives 0.44. That supports a large change's direction, and not its size. The other quantities are unchecked. No measured shift was compared for Mo. No measured shift was compared for Tc.", "limits": "There is no silicon channel, gate metal or fixed charge, and the layer was put at the interface by hand. The potentials have no explicit long-range electrostatics. PET-MAD's energies favour large dipoles more than r²SCAN's do, so it probably exaggerates differences between layers. The slab's free faces can set its gap. The melt's height is fixed by an assumed volume for each oxide, which the added thickness mostly repeats.", "note": "This is one small glass. Its step scatters from glass to glass by 0.6 to 1.2 V, depending on the layer, so only the mean of many is a prediction. A state's shares are as the DFT code divides it among the atoms, and another division would give other shares.", "zero_of_the_shifts": "The blank only adds HfO₂ to HfO₂, which should shift nothing, yet its vacuum step lies 0.26 ± 0.05 V from that of the stack with no layer, for an unknown cause. So the zero of these shifts is unsure by about that much, and those from the blank were mostly more negative than the measured ones.", "r2SCAN": {"vacuum_step_hafnia_less_silica_eV": -1.17, "slab_gap_eV": 2.307, "highest_filled_state_shares": {"O": 0.95, "Si": 0.0, "Hf": 0.04, "Mo": 0.0, "Tc": 0.0}, "lowest_empty_state_shares": {"O": 0.47, "Si": 0.0, "Hf": 0.02, "Mo": 0.07, "Tc": 0.44}, "threshold_shift_V": -0.126, "largest_force_left_eV_per_angstrom": 0.067, "dopants": {"Mo": {"effective_coordination_number": 4.01, "oxygen_bond_angstrom": 1.796, "share_of_its_oxygens_on_Si": 0.19, "share_of_its_oxygens_on_Hf": 0.5}, "Tc": {"effective_coordination_number": 3.93, "oxygen_bond_angstrom": 1.719, "share_of_its_oxygens_on_Si": 0.0, "share_of_its_oxygens_on_Hf": 0.5}}, "Si_O_Si_bridges": 45, "oxygens_on_one_Si": 6, "O_O_bonds": 0}, "structure_from_the_learned_potentials": {"cell_angstrom": [10.5, 10.5, 31.0], "elements": "O O Si O O O O Si O O O Si O O O Si O Si Si O O O O O O O Si O Si Si O O O Si O O Si O Si O Si O O O O Si O O Si O Si O O O O Si O O Si O O Si Si O O Si Si O Si Si O O O O Hf O O O O O O O O O Hf Hf O Hf Hf O O Hf O Hf O O O Hf O Hf Hf O O O O O O Hf Hf O O O Hf Hf O O Hf O Hf O O Hf O O O Hf O O O O Hf Hf O Hf O O O Hf O O O O Hf Hf O O O O O O O Mo O O O Mo Mo O O O Tc O O O Mo O O Mo O Tc O O O O Mo O O", "tags": "100010011000011001001011001001101010111110011001111100111000010011110011221211122212221211122112112121212221221112121211222212211112221121112121111111111111111111111111111111111", "positions_angstrom": [[6.266, 9.167, 9.767], [10.329, 9.98, 5.366], [3.38, 1.358, 6.069], [6.757, 5.049, 8.263], [0.846, 8.978, 9.694], [6.169, 8.656, 5.566], [4.841, 9.188, 7.748], [3.208, 10.242, 13.146], [6.44, 7.938, 12.302], [3.032, 5.545, 5.141], [8.821, 7.913, 5.442], [7.364, 7.682, 6.11], [7.902, 3.769, 6.294], [8.094, 7.465, 10.238], [3.137, 2.326, 10.322], [0.332, 0.782, 6.185], [10.494, 8.426, 7.475], [4.132, 2.122, 9.079], [10.331, 9.633, 8.564], [9.469, 2.91, 8.29], [9.321, 4.77, 10.436], [4.723, 3.605, 8.89], [5.06, 5.503, 10.586], [5.217, 0.952, 9.401], [10.488, 4.592, 6.586], [1.016, 7.548, 5.176], [10.1, 3.628, 9.6], [3.54, 8.05, 5.804], [9.413, 3.357, 6.73], [7.898, 7.461, 11.838], [10.007, 2.435, 10.681], [0.295, 0.471, 7.788], [1.407, 2.436, 12.428], [10.304, 8.426, 5.844], [3.912, 5.773, 17.262], [1.853, 0.997, 5.749], [1.973, 9.746, 10.564], [9.98, 0.499, 12.598], [2.95, 2.516, 11.922], [4.231, 6.596, 12.812], [0.346, 1.467, 11.647], [9.912, 2.078, 5.862], [6.963, 6.157, 5.806], [8.027, 5.91, 12.287], [0.912, 4.447, 9.057], [3.625, 4.202, 5.907], [1.872, 6.428, 7.307], [2.17, 9.453, 12.149], [7.635, 8.559, 9.144], [4.476, 9.283, 13.235], [5.886, 4.525, 9.547], [1.264, 0.691, 10.559], [3.558, 1.579, 7.676], [3.666, 2.724, 5.218], [5.805, 4.49, 13.008], [4.916, 9.861, 9.216], [8.692, 3.566, 15.602], [4.324, 0.111, 5.602], [2.386, 6.914, 5.823], [5.187, 4.408, 6.275], [7.48, 7.823, 7.709], [4.596, 5.177, 12.128], [4.714, 9.126, 6.147], [2.556, 3.998, 7.131], [8.993, 8.459, 12.52], [8.155, 4.476, 11.509], [5.18, 7.849, 13.307], [6.847, 5.302, 15.31], [6.7, 4.818, 6.652], [1.29, 4.928, 7.543], [2.484, 10.388, 14.587], [8.788, 9.717, 9.052], [6.429, 5.808, 25.794], [1.179, 8.562, 24.034], [2.778, 3.517, 20.455], [1.17, 5.835, 23.843], [2.984, 7.342, 21.961], [0.593, 4.861, 15.675], [6.273, 2.542, 14.866], [4.683, 8.564, 24.022], [4.681, 0.589, 23.837], [6.429, 0.558, 25.79], [3.26, 2.752, 18.478], [2.926, 5.81, 25.788], [9.932, 9.682, 24.332], [8.177, 1.845, 25.427], [8.296, 4.743, 20.213], [8.178, 7.094, 25.424], [1.198, 0.905, 21.735], [4.705, 2.784, 20.588], [2.853, 2.082, 22.031], [4.679, 1.847, 25.421], [4.678, 3.313, 24.032], [4.616, 1.086, 21.781], [6.119, 2.034, 18.6], [9.929, 8.247, 25.859], [1.135, 4.811, 20.255], [8.334, 0.946, 21.741], [6.427, 8.25, 25.846], [4.634, 6.173, 21.748], [4.678, 7.099, 25.416], [6.194, 9.858, 21.939], [6.426, 2.999, 25.856], [8.385, 2.226, 20.114], [1.175, 3.31, 24.031], [9.926, 5.805, 25.794], [8.185, 8.559, 24.034], [8.157, 6.059, 21.7], [9.924, 4.429, 24.324], [9.925, 2.997, 25.852], [6.435, 7.244, 21.897], [1.123, 8.269, 16.01], [6.688, 3.343, 20.273], [2.925, 4.43, 24.324], [9.988, 9.979, 22.22], [2.932, 8.249, 25.845], [2.879, 8.795, 20.468], [9.932, 0.557, 25.803], [10.001, 3.501, 20.485], [2.929, 4.759, 22.209], [2.926, 2.998, 25.851], [2.932, 9.682, 24.32], [8.184, 0.583, 23.846], [4.68, 5.834, 23.839], [4.298, 0.617, 17.006], [1.177, 1.846, 25.423], [2.933, 0.558, 25.788], [2.732, 8.444, 18.32], [8.294, 9.943, 20.404], [6.168, 9.48, 19.063], [7.162, 7.19, 15.976], [6.429, 4.431, 24.326], [8.175, 3.306, 24.032], [1.176, 7.096, 25.423], [9.984, 2.058, 22.043], [6.953, 3.866, 10.581], [8.176, 5.834, 23.842], [1.206, 6.137, 21.741], [6.085, 4.743, 18.705], [4.034, 0.218, 19.937], [1.174, 0.587, 23.842], [9.932, 4.712, 22.196], [6.435, 9.682, 24.321], [10.017, 8.723, 20.534], [10.182, 8.63, 18.362], [1.025, 6.288, 17.801], [3.011, 10.012, 22.169], [3.674, 1.224, 12.624], [1.235, 7.546, 20.236], [10.04, 3.782, 18.11], [8.117, 7.545, 20.107], [8.925, 9.831, 13.831], [6.557, 1.898, 21.881], [3.95, 5.334, 19.995], [6.186, 7.273, 17.686], [7.045, 3.874, 14.235], [1.2, 0.579, 15.754], [8.263, 3.473, 12.814], [1.147, 2.285, 20.185], [3.465, 9.595, 9.917], [9.741, 4.559, 16.596], [8.38, 8.541, 15.084], [5.669, 7.63, 14.815], [1.407, 0.159, 17.392], [4.451, 1.42, 18.479], [9.894, 7.228, 21.914], [1.241, 2.258, 15.695], [4.978, 6.106, 18.512], [4.814, 7.635, 20.071], [1.156, 7.958, 17.672], [7.498, 0.165, 13.693], [9.992, 0.098, 15.201], [8.837, 6.053, 16.783], [1.176, 10.0, 20.301], [6.706, 8.748, 20.478], [6.362, 4.701, 22.0], [3.467, 4.023, 12.248]]}, "structure_after_r2SCAN": {"cell_angstrom": [10.5, 10.5, 31.0], "elements": "O O Si O O O O Si O O O Si O O O Si O Si Si O O O O O O O Si O Si Si O O O Si O O Si O Si O Si O O O O Si O O Si O Si O O O O Si O O Si O O Si Si O O Si Si O Si Si O O O O Hf O O O O O O O O O Hf Hf O Hf Hf O O Hf O Hf O O O Hf O Hf Hf O O O O O O Hf Hf O O O Hf Hf O O Hf O Hf O O Hf O O O Hf O O O O Hf Hf O Hf O O O Hf O O O O Hf Hf O O O O O O O Mo O O O Mo Mo O O O Tc O O O Mo O O Mo O Tc O O O O Mo O O", "tags": "100010011000011001001011001001101010111110011001111100111000010011110011221211122212221211122112112121212221221112121211222212211112221121112121111111111111111111111111111111111", "positions_angstrom": [[6.279, 9.163, 9.762], [10.329, 9.98, 5.366], [3.38, 1.358, 6.069], [6.757, 5.049, 8.263], [0.84, 8.983, 9.702], [6.169, 8.656, 5.566], [4.841, 9.188, 7.748], [3.272, 10.212, 13.12], [6.474, 7.947, 12.269], [3.032, 5.545, 5.141], [8.821, 7.913, 5.442], [7.364, 7.682, 6.11], [7.902, 3.769, 6.294], [8.116, 7.46, 10.215], [3.156, 2.345, 10.316], [0.332, 0.782, 6.185], [10.494, 8.426, 7.475], [4.14, 2.119, 9.073], [10.331, 9.633, 8.564], [9.469, 2.91, 8.29], [9.33, 4.79, 10.379], [4.723, 3.605, 8.89], [5.134, 5.46, 10.649], [5.224, 0.948, 9.392], [10.488, 4.592, 6.586], [1.016, 7.548, 5.176], [10.128, 3.64, 9.579], [3.54, 8.05, 5.804], [9.413, 3.357, 6.73], [7.933, 7.465, 11.816], [10.12, 2.478, 10.682], [0.295, 0.471, 7.788], [1.515, 2.365, 12.458], [10.304, 8.426, 5.844], [4.24, 6.0, 17.088], [1.853, 0.997, 5.749], [2.0, 9.726, 10.553], [10.048, 0.488, 12.513], [3.051, 2.47, 11.927], [4.349, 6.523, 12.901], [0.443, 1.472, 11.613], [9.912, 2.078, 5.862], [6.963, 6.157, 5.806], [8.049, 5.905, 12.26], [0.937, 4.457, 9.053], [3.625, 4.202, 5.907], [1.872, 6.428, 7.307], [2.208, 9.433, 12.138], [7.645, 8.561, 9.138], [4.482, 9.2, 13.319], [5.906, 4.501, 9.554], [1.339, 0.692, 10.519], [3.558, 1.579, 7.676], [3.666, 2.724, 5.218], [5.926, 4.419, 13.073], [4.93, 9.856, 9.215], [9.108, 3.723, 15.368], [4.324, 0.111, 5.602], [2.386, 6.914, 5.823], [5.187, 4.408, 6.275], [7.48, 7.823, 7.709], [4.714, 5.11, 12.205], [4.714, 9.126, 6.147], [2.556, 3.998, 7.131], [9.044, 8.448, 12.486], [8.19, 4.475, 11.467], [5.274, 7.807, 13.346], [7.133, 5.329, 15.296], [6.7, 4.818, 6.652], [1.29, 4.928, 7.543], [2.528, 10.529, 14.518], [8.788, 9.726, 9.044], [6.714, 6.028, 25.656], [1.464, 8.782, 23.895], [3.06, 3.708, 20.306], [1.456, 6.054, 23.704], [3.278, 7.553, 21.826], [1.014, 5.057, 15.535], [6.644, 2.561, 15.004], [4.968, 8.784, 23.884], [4.966, 0.808, 23.699], [6.714, 0.778, 25.651], [3.556, 2.952, 18.337], [3.211, 6.029, 25.65], [10.216, 9.902, 24.193], [8.462, 2.064, 25.288], [8.582, 4.941, 20.068], [8.463, 7.313, 25.286], [1.487, 1.106, 21.594], [4.995, 3.003, 20.459], [3.135, 2.294, 21.892], [4.964, 2.066, 25.282], [4.962, 3.532, 23.893], [4.899, 1.304, 21.647], [6.415, 2.208, 18.464], [10.214, 8.466, 25.72], [1.42, 5.006, 20.128], [8.636, 1.152, 21.6], [6.712, 8.469, 25.707], [4.923, 6.375, 21.626], [4.964, 7.318, 25.277], [6.42, 10.043, 21.77], [6.712, 3.219, 25.717], [8.689, 2.414, 19.972], [1.46, 3.529, 23.892], [10.211, 6.024, 25.656], [8.47, 8.778, 23.895], [8.431, 6.266, 21.558], [10.209, 4.648, 24.186], [10.21, 3.217, 25.713], [6.712, 7.453, 21.794], [1.347, 8.392, 15.916], [6.983, 3.522, 20.122], [3.21, 4.65, 24.186], [10.285, 10.2, 22.083], [3.217, 8.468, 25.707], [3.161, 8.996, 20.336], [10.217, 0.776, 25.665], [10.289, 3.7, 20.362], [3.22, 4.969, 22.067], [3.211, 3.218, 25.713], [3.217, 9.901, 24.182], [8.469, 0.803, 23.708], [4.965, 6.053, 23.7], [4.564, 0.81, 16.874], [1.462, 2.065, 25.285], [3.218, 0.777, 25.649], [2.996, 8.636, 18.186], [8.562, 10.128, 20.302], [6.445, 9.704, 18.919], [7.423, 7.24, 15.931], [6.714, 4.65, 24.187], [8.46, 3.525, 23.893], [1.461, 7.315, 25.284], [10.28, 2.278, 21.916], [6.993, 3.819, 10.561], [8.461, 6.053, 23.704], [1.495, 6.339, 21.603], [6.326, 4.888, 18.576], [4.308, 0.43, 19.798], [1.459, 0.806, 23.704], [10.212, 4.929, 22.056], [6.72, 9.901, 24.182], [10.282, 8.92, 20.408], [10.426, 8.746, 18.254], [1.341, 6.42, 17.706], [3.294, 10.226, 22.028], [3.803, 1.146, 12.527], [1.524, 7.74, 20.101], [10.376, 3.933, 17.929], [8.37, 7.746, 19.972], [9.022, 9.869, 13.762], [6.852, 2.086, 21.734], [4.191, 5.561, 19.846], [6.532, 7.424, 17.654], [7.279, 3.893, 14.237], [1.26, 0.738, 15.682], [8.397, 3.469, 12.748], [1.431, 2.475, 20.039], [3.488, 9.567, 9.91], [10.139, 4.689, 16.4], [8.587, 8.616, 15.065], [5.888, 7.619, 14.81], [1.516, 0.316, 17.305], [4.739, 1.612, 18.343], [10.17, 7.434, 21.774], [1.284, 2.424, 15.644], [5.248, 6.275, 18.397], [5.122, 7.828, 19.942], [1.419, 8.092, 17.576], [7.563, 0.147, 13.618], [10.066, 0.231, 15.116], [9.188, 6.148, 16.594], [1.457, 10.188, 20.166], [6.95, 8.938, 20.332], [6.643, 4.908, 21.851], [3.586, 3.953, 12.3]]}, "run_times": ["melt and quench of 2 cells with the learned potential PET-MAD, 64 runs (177 atoms): 2,484 to 8,202 s each on 4 vCPUs (AMD EPYC, Intel Xeon).", "r²SCAN relaxation, 128 runs (177 atoms): 149 to 1,150 s each on 16 vCPUs (AMD EPYC, Intel Xeon).", "HSE06 single point, 4 runs (177 atoms): 838 to 1,922 s each on 16 vCPUs (AMD EPYC, Intel Xeon)."]}